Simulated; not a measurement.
{"formula": "Nb2O5", "space_group": "C2/c", "property": "band gap under pressure", "method": {"name": "r²SCAN, from cells of slightly less and more volume with the shape and atoms relaxed, at 0 K", "program": "dft", "known_error": "In our tests of r²SCAN on nine mostly stiff crystals without moments, the gap's dE/d ln V was on average 1.0 eV from the measured one and its dE/dP 7 meV per GPa, though a soft crystal's error per GPa can be many times that."}, "notes": ["The remaining notes are on the crystal's structure and ground state.", "In a wide-gap oxide of Ti, V, Nb, Ta, Mo or W, the gap in r²SCAN is typically 0 to 15% below the measured edge of absorption, by our tests."], "structure": {"cell": {"a": 12.795, "b": 4.893, "c": 5.578, "beta": 104.56}, "sites": [["Nb", "8f", 0.1403, 0.2423, 0.251], ["O", "4e", 0, 0.1057, 0.25], ["O", "8f", 0.1099, 0.4453, 0.9733], ["O", "8f", 0.2055, 0.07, 0.628]], "relaxed_in": "r²SCAN", "starting_structure": "a measured one from the Crystallography Open Database"}, "values": {"gap_slope_with_pressure_meV_per_GPa": 27.4, "gap_slope_with_log_volume_eV": -3.04, "least_direct_gap_slope_with_log_volume_eV": -2.27, "hydrostatic_bulk_modulus_GPa": 111}, "ground_state": {"method": "r²SCAN", "program": "dft", "energy_above_hull_meV_per_atom": 0, "band_gap_eV": 3.05, "magnetic_order": "none"}, "notes_on_the_results": {"notes": ["With 2% less and more volume (steps of 0.02 in ln V), and the shape and atoms relaxed, the pressure changes by +2.29 and −2.15 GPa, which is a bulk modulus of 111 GPa. Each 1% of volume changes a by 0.18%, b by 0.31% and c by 0.35%, and the angles too.", "The r²SCAN gap changes by +60 meV when squeezed and by −62 meV when stretched, so dE/d ln V is −3.04 eV and dE/dP is 27.4 meV per GPa.", "The least direct gap changes by +46 meV when squeezed and by −45 meV when stretched, so its dE/d ln V is −2.27 eV and its dE/dP is 20.4 meV per GPa."]}, "run_times": {"this_property": ["r²SCAN relaxation in a fixed cell, 9 runs (14 atoms, 240 k-points): from 7 s (1 step) to 48 s (7 steps) on 16 vCPUs, summing to 4.1 min.", "r²SCAN single point with band energies, 3 runs (14 atoms, 60 k-points, bands at 67 k-points): 8 s each on 4 vCPUs (AMD EPYC), summing to 24 s.", "Together these used 68 vCPU-minutes."]}}